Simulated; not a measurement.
{"formula": "YNiRu2C", "space_group": "P4/mmm", "property": "Mössbauer parameters", "of": {"nucleus": "99Ru"}, "method": {"name": "r²SCAN", "program": "dft", "known_error": "In our tests its isomer shifts missed 11 measured ones by 0.06 mm/s on average, of a range of 1.9."}, "notes": ["The parameters are for atoms at rest. Velocities are for the γ ray of 89.4 keV. The coupling is eQVzz, for the excited level's tabulated quadrupole moment Q of +231 mb (Stone, IAEA, INDC(NDS)-0833, 2021).", "The hyperfine field rests on the calculated magnetic order, leaves out its orbital and dipolar parts, which can be as large, and isn't given as a value. In our tests on two oxides, with parallel spins, it was 0.9 and 2.9 times the measured one.", "The isomer shift is against Ru metal, from the density at the nucleus by a straight line that is fitted to the measured shifts of 11 sites. Four of those are complex ions, which we calculated in salts of our own choice. We haven't compared this nucleus's calculated couplings with measured ones.", "The gradients are those of the magnetic state, whose order, uneven filling of the orbitals or slight distortion can give a site a gradient or an asymmetry that the structure's symmetry forbids.", "The remaining notes are on the crystal's structure and ground state.", "r²SCAN can give a metal moments that are too large, or that the real one lacks, and can choose the wrong order."], "structure": {"cell": {"a": 4.153, "c": 3.929}, "sites": [["Y", "1a", 0, 0, 0], ["Ni", "1c", 0.5, 0.5, 0], ["Ru", "2e", 0, 0.5, 0.5], ["C", "1d", 0.5, 0.5, 0.5]], "relaxed_in": "r²SCAN", "starting_structure": "a calculated one from the Alexandria database"}, "values": {"sites": {"Ru": {"isomer_shift_mm_per_s": -0.35, "quadrupole_coupling_mm_per_s": 0.58, "Vzz_1e21_V_per_m2": 7.48, "asymmetry": 0.42, "Vzz_axis": "along c", "contact_hyperfine_field_T": null}}}, "ground_state": {"method": "r²SCAN", "program": "dft", "energy_above_hull_meV_per_atom": 72, "magnetic_order": "ferromagnetic"}, "notes_on_the_results": {"notes": ["At Ru the calculation gives a contact hyperfine field of −9.8 T, counted as positive along the crystal's net spin moment.", "By Löwdin's projections, Ru's d orbitals hold 7.35 electrons, and dxy + dx²−y² − (dxz + dyz)/2 − dz² is −0.29, with z along the axis of Vzz. These counts move charge from anions to cations, so they compare only between sites with like neighbours, and to about 0.03 electron. A positive imbalance makes Vzz more positive, but uneven p orbitals, which aren't counted, often outweigh it."]}, "run_times": {"this_property": ["r²SCAN single point with electric field gradients (5 atoms, 5,488 k-points, spin-polarised): 22 s on 16 vCPUs (AMD EPYC).", "r²SCAN single point with electric field gradients (5 atoms, 2,662 k-points, spin-polarised): 59 s on 4 vCPUs (Intel Xeon).", "r²SCAN single point (5 atoms, 1,458 k-points, spin-polarised): 43 s on 4 vCPUs (AMD EPYC).", "Together these used 13 vCPU-minutes."]}}